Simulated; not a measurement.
{"formula": "Tl4PuS4", "space_group": "C2/m", "property": "band gap", "method": {"name": "HSE06, without phonons or spin–orbit coupling", "program": "our DFT code", "known_error": "We have no test on such magnets, and in our tests on four magnetic dioxides of actinides HSE06 missed the measured gap by 0.3 eV on average."}, "notes": ["The least direct gap is taken within one spin.", "Spin–orbit coupling, which is left out, splits a partly filled f shell, and may change this gap markedly.", "Coordinates of k are in the reciprocal axes of the conventional cell.", "The remaining notes are on the crystal's structure and ground state.", "A partly filled 5f shell has several states in r²SCAN, and a calculation can end in one that is up to 0.1 eV per atom above the lowest, with another gap and another ranking of the magnetic orders.", "r²SCAN puts the filled 5f levels of plutonium too high and the empty ones too low, so the real gap may be much wider than r²SCAN's.", "r²SCAN+rVV10 can choose the wrong magnetic order, or give one to a crystal that really has none."], "caution": "The crystal's structure or ground state is in some doubt; see the notes after the results.", "values": {"band_gap_eV": 0.94, "gap_type": "indirect", "valence_top_at": "Γ", "conduction_bottom_at": "zone-boundary point k = (0.5, 0.5, 0)", "least_direct_gap_eV": 1.23, "least_direct_gap_at": "zone-boundary point k = (0, 0, 0.5)", "band_gap_with_spin_orbit_eV": null}, "structure": {"cell": {"a": 13.732, "b": 4.098, "c": 10.335, "beta": 121.5}, "sites": [["Tl", "4i", 0.1897, 0, 0.7637], ["Tl", "4i", 0.4182, 0, 0.601], ["Pu", "2a", 0, 0, 0], ["S", "4i", 0.1703, 0, 0.2896], ["S", "4i", 0.3969, 0, 0.0568]], "relaxed_in": "r²SCAN+rVV10", "starting_structure": "a calculated one from the Alexandria database"}, "ground_state": {"method": "r²SCAN+rVV10", "program": "our DFT code", "energy_above_hull_meV_per_atom": 0, "band_gap_eV": 0.4, "band_gap_with_spin_orbit_eV": 0.39, "magnetic_order": "ferromagnetic", "kind_of_order_is_decided_in_this_method": false}, "repeats": [{"of": "relaxation and ground state", "report": ["Where the record gives no value, any figure that this repeat has for it isn't a value either.", "VASP relaxed Tl₄PuS₄ again in r²SCAN+rVV10, from our DFT code's structure but with its own starting spins, with VASP's own PAW files and energies of the elements. Our DFT code's values are in brackets.", "It has space group C2/m, with a = 13.748 Å (13.732 Å), b = 4.094 Å (4.098 Å), c = 10.355 Å (10.335 Å), β = 121.55° (121.50°), and no atom shifted by more than 0.005 Å within the cell.", "Formation energy: −0.947 eV per atom (−0.936).", "Volume: 27.59 Å³ per atom (27.55).", "Gap in HSE06: 1.02 eV (0.94).", "Gap in r²SCAN+rVV10: 0.44 eV (0.40).", "Net moment: 4.00 μB per formula unit (4.00).", "Largest site moment: 4.04 μB (4.06).", "Magnetism: undecided, since the lowest states are too close to rank with confidence. One has opposed spins and no net moment, and the results here are for another, which is ferromagnetic, with a net moment of 4.00 μB per formula unit (μ₀M = 0.188 T). The moments within atomic spheres, whose radii are about 0.4 of each atom's shortest bond and so grow with it, are Pu 4.04, S1 −0.07, S2 −0.08 μB.", "This is the lowest state found from six collinear starts. On the structure relaxed from parallel spins, rougher runs with fewer k-points give the states these energies in meV per Pu, by the share of Pu–Pu pairs that are opposed: parallel, 0; none at 4.09 Å, none at 7.17 Å and all at 9.18 Å, +0.2; none at 4.09 Å, all at 7.17 Å and none at 9.18 Å, +0.9; none at 4.09 Å, all at 7.17 Å and all at 9.18 Å, +1.7; all at 4.09 Å, half at 7.17 Å and half at 9.18 Å, +5.5. With each relaxed and with the full k-points, the best other state lies 0.3 meV per Pu higher. In the rougher runs, an opposed order at +5.5 meV per Pu has a gap in r²SCAN+rVV10 that is 0.16 eV wider than parallel spins'. The list leaves out further states, from +3.5 up.", "For the gap, VASP ran HSE06 on a coarse k-mesh. Its gap is corrected by the change in our DFT code's from that mesh to the ground state's, which is under 0.01 eV."], "run_times": {"this_calculation": ["The learned potential PET-OMat, finite-difference Hessian to precondition DFT's relaxation, 5 runs: from 8 s (9 atoms) to 12 s (36 atoms) on 4 vCPUs (AMD EPYC), summing to 51 s.", "Our DFT code, HSE06 single point with band energies (9 atoms, 16 k-points, bands at 3 k-points, spin-polarised): 78 s on 16 vCPUs (AMD EPYC)."]}}], "notes_on_the_results": {"notes": ["Both edges belong to the majority spin.", "HSE06 with spin–orbit coupling isn't set up here for magnets. The change that the coupling makes in r²SCAN+rVV10 would leave a gap of 0.93 eV, but what it does to this partly filled shell there needn't hold in HSE06.", "The remaining notes are on the crystal's structure and ground state.", "The ground state's moments on plutonium are the spins alone, without the orbital moments that spin–orbit coupling brings. The real moments on plutonium, and their order, may be quite different, or they may vanish.", "The magnetic order is undecided, since the lowest states are too close to rank with confidence."]}, "run_times": {"this_property": ["Our DFT code, HSE06 single point with band energies, 2 runs (9 atoms, 30 k-points, bands at 7 k-points, spin-polarised): 2.7 to 6.0 min each on 16 vCPUs (AMD EPYC).", "Our DFT code, PBEsol+U single point, 3 runs (9 atoms, 16 k-points, spin-polarised): 11 to 65 s each on 4 vCPUs (Intel Xeon), summing to 93 s.", "Our DFT code, PBEsol+U search for the lowest filling of the orbitals (9 atoms, 16 k-points, spin-polarised, light settings): 52 s on 4 vCPUs (Intel Xeon).", "Together these used 2.5 vCPU-hours."]}}